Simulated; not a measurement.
{"formula": "KNaCuSi4O10", "space_group": "P-1", "property": "electronic permittivity and Born charges", "method": {"name": "HSE06 perturbation theory, with the ions held, on the structure from r²SCAN, in its magnetic order", "program": "dft", "known_error": "In our tests of HSE06 on 15 magnetic insulators, beside four in which it gave no value or didn't finish, the electronic permittivity was typically 6% from the measured one, and no crystal's mean error was much over 10%, except in two compounds of Eu, whose values were 20 and 51% too high."}, "notes": ["The indices and the reflectance, at normal incidence, hold well below the gap and above the vibrations, and the polarisability is by Clausius and Mossotti's relation. A single permittivity is a mean over directions, and the single index and the reflectance follow from the mean electronic permittivity. The principal indices are listed lowest first, and the birefringence is their spread.", "Tensors have x along a and y in the plane of a and b, and a Born tensor is that of the atom at its site's listed position, with a row for each direction of the field. An element's sites are numbered in the structure's order.", "The structure's stability wasn't tested in HSE06.", "The remaining notes are on the crystal's structure and ground state.", "r²SCAN can choose the wrong magnetic order, or give one to a crystal that really has none."], "caution": "The crystal's structure or ground state is in some doubt; see the notes after the results.", "structure": {"cell": {"a": 6.975, "b": 7.976, "c": 9.788, "alpha": 105.4, "beta": 99.36, "gamma": 114.07}, "sites": [["K", "2i", 0.1744, 0.2942, 0.4976], ["Na", "2i", 0.1653, 0.6255, 0.9084], ["Cu", "2i", 0.3307, 0.3665, 0.0866], ["Si", "2i", 0.0636, 0.8533, 0.223], ["Si", "2i", 0.3083, 0.6721, 0.357], ["Si", "2i", 0.3449, 0.1127, 0.7778], ["Si", "2i", 0.461, 0.7834, 0.7099], ["O", "2i", 0.055, 0.3044, 0.942], ["O", "2i", 0.0921, 0.066, 0.7057], ["O", "2i", 0.13, 0.7552, 0.3383], ["O", "2i", 0.2096, 0.453, 0.2428], ["O", "2i", 0.2819, 0.0526, 0.2433], ["O", "2i", 0.3253, 0.898, 0.7708], ["O", "2i", 0.3624, 0.6814, 0.528], ["O", "2i", 0.4216, 0.6079, 0.768], ["O", "2i", 0.462, 0.1688, 0.6533], ["O", "2i", 0.4646, 0.2828, 0.9374]], "relaxed_in": "r²SCAN", "starting_structure": "a measured one from the Crystallography Open Database"}, "values": {"electronic_permittivity": 2.44, "refractive_index": 1.56, "principal_refractive_indices": [1.532, 1.573, 1.583], "birefringence": 0.051, "reflectance_below_the_gap": 0.048, "electronic_polarisability_Å3_per_formula_unit": 17.7, "electronic_permittivity_tensor": [[2.46, -0.04, 0], [-0.04, 2.37, 0.01], [0, 0.01, 2.5]], "born_charges_e": [{"site": "K", "mean": 1.22, "tensor": [[1.12, 0.08, 0], [0.05, 1.24, 0.06], [-0.01, 0.02, 1.31]]}, {"site": "Na", "mean": 1.1, "tensor": [[1.23, 0.03, 0.02], [0.06, 1.06, -0.03], [0.01, -0.02, 1.0]]}, {"site": "Cu", "mean": 1.9, "tensor": [[2.1, -0.11, -0.04], [-0.28, 1.21, -0.08], [-0.02, -0.04, 2.4]]}, {"site": "Si1", "mean": 3.15, "tensor": [[3.4, 0.11, 0.49], [0.22, 3.09, 0.07], [0.21, 0.32, 2.96]]}, {"site": "Si2", "mean": 3.21, "tensor": [[3.08, -0.27, -0.09], [-0.16, 3.01, 0.13], [0.06, -0.16, 3.54]]}, {"site": "Si3", "mean": 3.12, "tensor": [[3.32, -0.4, -0.34], [-0.04, 3.05, 0.08], [-0.16, 0.39, 2.97]]}, {"site": "Si4", "mean": 3.31, "tensor": [[3.04, -0.29, 0.02], [-0.18, 3.52, -0.02], [0.03, -0.23, 3.39]]}, {"site": "O1", "mean": -1.59, "tensor": [[-1.57, -0.02, -0.51], [-0.03, -1.14, -0.25], [-0.37, -0.29, -2.06]]}, {"site": "O2", "mean": -1.71, "tensor": [[-2.66, 0.12, -0.04], [0.03, -1.12, -0.18], [-0.04, -0.21, -1.36]]}, {"site": "O3", "mean": -1.76, "tensor": [[-2.11, 0.7, -0.43], [0.54, -1.65, 0.37], [-0.34, 0.36, -1.52]]}, {"site": "O4", "mean": -1.59, "tensor": [[-1.44, 0.23, 0.4], [0.2, -1.51, -0.39], [0.35, -0.34, -1.84]]}, {"site": "O5", "mean": -1.79, "tensor": [[-1.88, -0.88, -0.27], [-0.83, -2.31, -0.26], [-0.29, -0.35, -1.17]]}, {"site": "O6", "mean": -1.75, "tensor": [[-1.94, 0.85, 0.3], [0.68, -2.13, -0.18], [0.3, -0.22, -1.17]]}, {"site": "O7", "mean": -1.88, "tensor": [[-1.07, 0.09, -0.08], [0.06, -1.3, 0.18], [-0.09, 0.31, -3.28]]}, {"site": "O8", "mean": -1.61, "tensor": [[-1.39, 0.28, -0.3], [0.29, -1.84, 0.36], [-0.33, 0.44, -1.61]]}, {"site": "O9", "mean": -1.72, "tensor": [[-1.76, -0.56, 0.43], [-0.57, -1.83, 0.35], [0.37, 0.37, -1.55]]}, {"site": "O10", "mean": -1.61, "tensor": [[-1.45, 0.07, 0.43], [-0.03, -1.36, -0.22], [0.32, -0.35, -2.02]]}]}, "measured": ["Measured: refractive index 1.574 (litidionite, triclinic, at 589 nm, single value)."], "ground_state": {"method": "r²SCAN", "program": "dft", "energy_above_hull_meV_per_atom": 1, "magnetic_order": "ferromagnetic", "kind_of_order_is_decided_in_this_method": false}, "notes_on_the_results": {"notes": ["The remaining notes are on the crystal's structure and ground state.", "The magnetic order is undecided, since the lowest states are too close to rank with confidence.", "The gap depends on the order: in r²SCAN and on the same k-points, another state, with opposed spins and no net moment, has a gap that is 0.09 eV wider.", "Without a U, the gap in r²SCAN of a compound with moments on an open d shell can be several times too narrow."]}, "run_times": {"this_property": ["HSE06 single point (34 atoms, 12 k-points, spin-polarised): 73 s on 16 vCPUs (Intel Xeon).", "HSE06 DFPT permittivity and Born charges with their ground state (34 atoms, 12 k-points, further k-points of its own for the field's response, spin-polarised): 12 min on 32 vCPUs (Intel Xeon).", "Together these used 6.6 vCPU-hours."]}}